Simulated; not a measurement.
{"formula": "AuGa2", "space_group": "Fm-3m", "property": "a first look at the mean thermal expansion and, from orthorhombic up, each axis's", "method": {"name": "quasi-harmonic phonons in a learned potential, starting from the crystal as relaxed in r²SCAN", "program": "the learned potential PET-OMAD", "settings": {"potential": "PET-OMAD"}, "run_in": "PET-OMAD", "by_quantity": ["bulk modulus: PET-OMAD, Reuss's bound at 300 K, on a structure that the potential relaxed and DFT didn't", "Grüneisen parameter, linear thermal expansion: PET-OMAD, quasi-harmonic to first order, on a structure that the potential relaxed and DFT didn't, at 300 K", "heat capacity: PET-OMAD, quasi-harmonic to first order, at constant pressure, on a structure that the potential relaxed and DFT didn't, at 300 K", "mean linear thermal expansion: PET-OMAD, quasi-harmonic to first order, on a structure that the potential relaxed and DFT didn't"], "in_general": "The potential, not DFT, relaxes the crystal, whose phonons are calculated with it pulled and pushed. Grüneisen's relation gives the expansion, at the volume of 0 K. A potential's phonons can change erratically with strain. Which axis expands most is often wrong. The potential gives the forces and stresses. Our own scripts relax the crystal and take its compliance and force constants by finite differences, phonopy interpolates those, and the scripts sum over the modes.", "caveats": ["This first-order formula was chosen here over the full quasi-harmonic one because it matched measured expansions better, and this crystal may have been among those compared."]}, "structure": {"cell": {"a": 6.099}, "sites": [["Au", "4a", 0, 0, 0], ["Ga", "8c", 0.25, 0.25, 0.25]], "relaxed_in": "r²SCAN", "starting_structure": "a measured one from the Crystallography Open Database"}, "values": {"mean_linear_thermal_expansion_at_300_K_by_a_learned_potential_in_10⁻⁶/K": 15.0, "mean_linear_thermal_expansion_from_300_to_1000_K_by_a_learned_potential_in_10⁻⁶/K": 15.4, "mean_Grüneisen_parameter_at_300_K_by_a_learned_potential": 1.76, "thermal_pressure_coefficient_at_300_K_by_a_learned_potential_in_MPa/K": 3.76, "Reuss_bulk_modulus_at_300_K_by_a_learned_potential_in_GPa": "79.5 (and 85.2 at 0 K without vibrations)", "heat_capacity_at_constant_pressure_at_300_K_by_a_learned_potential_in_J/(K·mol_of_atoms)": 24.8, "thermal_expansion_along_a_at_300_K_by_a_learned_potential_in_10⁻⁶/K": 15.0, "thermal_expansion_along_b_at_300_K_by_a_learned_potential_in_10⁻⁶/K": 15.0, "thermal_expansion_along_c_at_300_K_by_a_learned_potential_in_10⁻⁶/K": 15.0}, "notes_on_the_results": {"notes": ["Thermal expansion, quasi-harmonic to first order, in the learned potential PET-OMAD, which learned PBEsol. The potential itself relaxed the crystal, to 18.75 Å³ per atom, and every value here is for that structure, which DFT didn't relax. The phonons are on a dense mesh, with the crystal pulled and pushed a little. It leaves out electrons, spins, defects, melting and other changes of phase, and any anharmonicity beyond the modes' shift with strain.", "At 300 K the mean linear coefficient is 15.0 × 10⁻⁶/K. The mean coefficient is 11.2 at 100 K, 14.3 at 200 K, 15.3 at 400 K, 15.4 at 500 K, 15.5 at 700 K and 15.6 at 1000 K, and averages 15.4 from 300 to 1000 K. The modes and the stiffness are kept as at 0 K, so a real crystal's coefficient usually rises further when hot.", "At 300 K the coefficient is the mean Grüneisen parameter, 1.76, times the heat capacity, 2.14 J/(K cm³), over three times the bulk modulus, 83.4 GPa by Reuss's bound, all at the volume that zero-point motion gives at 0 K. The first two multiply to the thermal pressure coefficient, by which the pressure rises at fixed volume: 3.76 MPa/K.", "The lowest third of the modes, at 55 cm⁻¹ on average and with 71% of their kinetic energy on Au, have a Grüneisen parameter of 0.55, and add 1.6 × 10⁻⁶/K to the mean coefficient. For the middle third (125 cm⁻¹, 93% on Ga) those are 2.49 and 7.1, and for the highest (168 cm⁻¹, 79% on Ga) 2.28 and 6.3.", "Zero-point motion changes the static crystal's volume by +0.47%, and warming to 300 K by a further +0.99%. That takes the bulk modulus from the static crystal's 85.2 GPa to 79.5. The heat capacity at 300 K is 24.2 J/(K·mol of atoms) at constant volume, and 24.8 at constant pressure."]}, "run_times": {"this_calculation": ["The learned potential PET-OMAD, relaxation (3 atoms): 13 s on 4 vCPUs (AMD EPYC).", "The learned potential PET-OMAD, relaxation, and quasi-harmonic phonons in supercells (3-atom unit cell): 36 s on 4 vCPUs (AMD EPYC).", "Together these used 3.3 vCPU-minutes."]}}